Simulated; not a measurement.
{"formula": "La2Ir3Al", "space_group": "R-3m", "property": "Bader charges", "method": {"name": "r²SCAN, with Bader's analysis of the density", "program": "our DFT code", "known_error": "In our tests on over 100 crystals, our DFT code's and VASP's mean charges of an element differed by 0.01 e in the median, and by about 0.3 e at most, in perchlorates, where our DFT code's match a calculation with all the electrons."}, "notes": ["A Bader charge is not an oxidation state: in a salt it's usually smaller, and in an alloy it also counts how the atoms share the space.", "Our own script averages the atoms' charges, and gives any maximum of the density on a bond between two like atoms of a non-metal or metalloid to those atoms.", "Electrons between the atoms, as in an electride, count as an atom's unless the density has a maximum there.", "The values leave out spin–orbit coupling."], "values": {"mean_charges_e": {"La": 1.39, "Ir": -1.54, "Al": 1.83}, "mean_basin_volumes_Å3": {"La": 19.1, "Ir": 23.4, "Al": 6.8}}, "structure": {"cell": {"a": 5.746, "c": 12.072}, "sites": [["La", "6c", 0, 0, 0.3704], ["Ir", "9d", 0.5, 0, 0.5], ["Al", "3a", 0, 0, 0]], "relaxed_in": "r²SCAN", "starting_structure": "a calculated one from the Alexandria database"}, "ground_state": {"method": "r²SCAN", "program": "our DFT code", "energy_above_hull_meV_per_atom": 13, "magnetic_order": "none"}, "run_times": {"this_property": ["Our DFT code, r²SCAN single point with Bader charges (6 atoms, 784 k-points): 19 s on 4 vCPUs (AMD EPYC)."]}}